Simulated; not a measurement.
{"formula": "K3CuO3", "space_group": "P-1", "property": "refractive index and optical absorption", "method": {"name": "r²SCAN by independent particles, moved to HSE06's gap, without excitons, local fields, phonons or spin–orbit coupling", "program": "dft"}, "notes": ["The onsets share the error of HSE06's gap. In our one test on a compound with trivalent Cu, Ag or Au, the mixed-valent AgO, HSE06's gap was a few tenths of an eV narrower than the measured one, though it often overstates other metals' gaps between d levels.", "The remaining notes are on the crystal's structure and ground state.", "In our tests on oxides and fluorides of Cu or Ag that is beyond divalent, the gap in r²SCAN was typically 45 to 65% narrower than HSE06's, which may itself be too wide."], "caution": "Some of these results are doubtful; see the notes after them.", "values": {"refractive_index_at_long_wavelengths": 1.92, "electronic_permittivity": 3.7, "refractive_index_at_589_nm": 2.09, "refractive_index_at_589_nm_by_polarisation": {"at 41° from a": 1.68, "nearly perpendicular to the ab plane": 2.05, "at 41° from b": 2.47}, "birefringence_at_long_wavelengths": 0.494, "birefringence_at_589_nm": 0.787, "abbe_number": null, "onset_of_direct_absorption_at_1_per_μm_eV": 2.73, "onset_above_band_gap_eV": 0.06, "onset_of_direct_absorption_at_10_per_μm_eV": 2.75, "direct_absorption_at_589_nm_per_μm": 0, "efficiency_of_an_ideal_solar_cell_0.5_μm_thick_by_direct_absorption_percent": 8.1}, "structure": {"cell": {"a": 6.005, "b": 6.676, "c": 6.581, "alpha": 79.61, "beta": 66.51, "gamma": 89.03}, "sites": [["K", "2i", 0.1995, 0.1559, 0.4693], ["K", "2i", 0.1947, 0.5579, 0.0944], ["K", "2i", 0.2626, 0.0817, 0.9481], ["Cu", "2i", 0.3372, 0.6608, 0.5137], ["O", "2i", 0.1291, 0.7808, 0.7429], ["O", "2i", 0.274, 0.8307, 0.2959], ["O", "2i", 0.4391, 0.4716, 0.7018]], "relaxed_in": "r²SCAN", "starting_structure": "a guess, made by putting other elements into another crystal's structure, and relaxing or resizing it with learned potentials"}, "ground_state": {"method": "r²SCAN", "program": "dft", "energy_above_hull_meV_per_atom": 0, "magnetic_order": "none"}, "notes_on_the_results": {"notes": ["The shift to HSE06's gap, of 1.21 eV, is probably set by d or f levels. It would then be false for the other transitions, and this spectrum far from the real one.", "Every transition is moved up by 1.21 eV, which makes the least direct gap 2.73 eV, as in HSE06. The band gap in HSE06 is 2.68 eV, and without phonons nothing is absorbed between the two.", "The transition across r²SCAN's least direct gap, at Γ, is weak: its Kane energy 2|p|²/m is 0.15 eV, as a mean over polarisations. The first transition at that point whose mean Kane energy is 1 eV or more lies 2.31 eV higher. But absorption is strong just above that gap, so the transition across the least direct gap doesn't describe the edge.", "Some polarisation reaches 1 per μm at 2.73 eV, and at 3.08 eV all of them do, a spread of 0.34 eV. The first polarisation lies at 43° from b and the last at 36° from a, 83° apart.", "Up to 10 eV, the mean ε₂, smoothed by 0.1 eV, has 7 peaks, of which the lowest in energy and the most prominent are 4.0 at 2.9 eV, 1.9 at 3.6 eV, 5.1 at 4.5 eV and 7.0 at 5.1 eV.", "The mean index rises by 0.2864 from 656 to 486 nm, for an Abbe number of 3.8, which doesn't count, since the crystal absorbs at or near those wavelengths.", "Sunlight (AM1.5G) offers 4.2 mA/cm² above the band gap of 2.68 eV, of which a film 500 nm thick on a mirror, with no reflection at its front, absorbs 3.7 by direct transitions. With only the radiative loss of a perfect absorber with that gap, a film's efficiency would be 8.1%.", "If this gap lies between the filled and the empty d levels of Cu, HSE06 may overstate it, since in pyrite it sets such levels over 1 eV farther apart than GW does (Zhang and Jiang, 2021, Front. Chem. 9, 747972). The onsets would then be too high, and the index too low.", "In hindsight, the test on AgO probably shows no error of HSE06's."], "on_the_method": {"known_error": "In our test on pyrite, in which so large a shift was set by d levels, this method put the edge of absorption over 1 eV too high."}}, "run_times": {"this_property": ["HSE06 single point (14 atoms, 64 k-points): 18 s on 16 vCPUs (AMD EPYC).", "r²SCAN single point with independent-particle optics (14 atoms, 80 k-points, 113 bands, k·p interpolation between the k-points): 1.9 min on 4 vCPUs (Intel Xeon).", "r²SCAN single point with independent-particle optics (14 atoms, 80 k-points, 1 k-point for the optics, 22 empty bands): 58 s on 4 vCPUs (Intel Xeon).", "Together these used 16 vCPU-minutes."]}}